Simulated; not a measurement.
{"formula": "SrCuScSe2S", "space_group": "Cmcm", "property": "self-trapping of a carrier as a small polaron", "of": {"carrier": "hole"}, "method": {"name": "r²SCAN supercell at one k-point, searched from several distortions in PBEsol, with the carrier's self-interaction avoided by taking its energy from an orbital of the distorted, neutral cell and its forces from a run with a twentieth of it", "program": "VASP 6.6.1, with our DFT code for the permittivities", "known_error": "In 34 cases in oxides and halides, of which only three were free holes, it agreed with measurement on whether a carrier traps itself."}, "notes": ["A starting distortion around a single atom was calculated for Cu, Se and S, and for no other element.", "Only a few of the crystal's bonds and sites were distorted, so a trap elsewhere isn't ruled out.", "The remaining notes are on the crystal's structure and ground state.", "r²SCAN puts Cu's and Ag's filled d levels too high, so such a compound's gap is typically 0.6 to 1.1 eV too narrow, and can close."], "values": {"trapping_energy_eV": 0.0}, "structure": {"cell": {"a": 3.935, "b": 13.292, "c": 9.914}, "sites": [["Sr", "4c", 0, 0.2606, 0.25], ["Cu", "4c", 0, 0.5253, 0.25], ["Sc", "4a", 0, 0, 0], ["Se", "8f", 0, 0.3635, 0.5564], ["S", "4c", 0, 0.9319, 0.25]], "relaxed_in": "r²SCAN", "starting_structure": "a calculated one from the Open Quantum Materials Database"}, "ground_state": {"method": "r²SCAN", "program": "our DFT code", "energy_above_hull_meV_per_atom": 0, "magnetic_order": "none"}, "notes_on_the_results": {"notes": ["The supercell has 60 atoms, and its images lie 9.9 Å apart. In that cell, at one mean-value k-point, away from Γ, VASP relaxed seven starting distortions with PBEsol, in which none bound the hole, and then the likeliest of them with r²SCAN. In r²SCAN, at that k-point, the undistorted cell's highest filled orbital is 51% on Cu, 27% on Se and 17% on S, counting only what lies within spheres about the atoms.", "No self-trapped hole was found. From the likeliest starting structure it spread too far to count as localised in both functionals, even when the forces that it exerts on the atoms were artificially increased. So the trapping energy is given as 0. A large polaron, wider than the cell, isn't ruled out."]}, "run_times": {"this_property": ["Our DFT code, r²SCAN single point (12 atoms, 48 k-points): 14 s on 4 vCPUs (Intel Xeon).", "Our DFT code, r²SCAN DFPT Γ-point phonons, permittivity and Born charges with their ground state (12 atoms, 96 k-points, further k-points of its own for the field's response): 53 s on 16 vCPUs (AMD EPYC).", "pydefect, finite-size charge corrections: 3 s on 4 vCPUs (AMD EPYC)."]}}